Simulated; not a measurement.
{"formula": "Ca2CuAu6", "space_group": "P-3m1", "property": "plasma frequency and Fermi velocity", "method": {"name": "r²SCAN", "program": "The DFT code and BoltzTraP2 26.3.1", "known_error": "In our tests on 28 metals, its plasma frequencies missed the measured ones by 13% in the median and were mostly too high, most of all in the magnets Fe and FeSn, at 1.7 and 2.6 times the measured."}, "notes": ["BoltzTraP2 interpolated the bands from 2822 irreducible k-points. The sums over the Fermi surface are at 300 K, without spin–orbit coupling. The plasma frequency is Drude's, unscreened. All electrons are taken to have one mean free path λ, which isn't calculated. Correlations that make electrons heavier are left out."], "structure": {"cell": {"a": 5.771, "c": 6.185}, "sites": [["Ca", "2d", "1/3", "2/3", 0.1395], ["Cu", "1a", 0, 0, 0], ["Au", "6i", 0.172, 0.828, 0.6886]], "relaxed_in": "r²SCAN", "starting_structure": "a calculated one from the Alexandria database"}, "values": {"plasma_frequency_eV": 5.32, "rms_fermi_velocity_1e5_m_per_s": 7.44, "resistivity_times_mean_free_path_1e-16_ohm_m2": 14.0, "lowest_plasma_frequency_eV": 4.73, "highest_plasma_frequency_eV": 5.6, "resistivity_times_mean_free_path_along_best_axis_1e-16_ohm_m2": 12.6, "resistivity_times_mean_free_path_along_worst_axis_1e-16_ohm_m2": 17.9}, "ground_state": {"method": "r²SCAN", "program": "dft", "energy_above_hull_meV_per_atom": 30, "magnetic_order": "none"}, "notes_on_the_results": {"notes": ["The plasma frequency is 5.60 eV in the ab plane and 4.73 along c, with a root mean square of 5.32. On their own k-mesh, these sums have 0.39 states per eV and atom at the Fermi level.", "The resistivity times λ is 12.6 × 10⁻¹⁶ Ω m² in the ab plane and 17.9 along c, with a harmonic mean of 14.0."]}, "run_times": {"this_property": ["r²SCAN single point with band energies (9 atoms, 336 k-points, bands at 62 k-points): 26 s on 4 vCPUs (AMD EPYC).", "r²SCAN single point with band energies, 10 runs (9 atoms, 336 k-points): from 12 s (bands at 165 k-points) to 29 s (bands at 941 k-points) on 16 vCPUs (AMD EPYC), summing to 3.5 min.", "BoltzTraP2, band interpolation and Boltzmann transport, 5 runs (9 atoms, 6 bands): from 9 s (62 irreducible k-points) to 62 s (2,822 irreducible k-points) on 4 vCPUs (AMD EPYC), summing to 1.8 min.", "Together these used 66 vCPU-minutes."]}}